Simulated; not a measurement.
{"formula": "Co3Si", "space_group": "P6_3/mmc", "property": "electric field gradients and quadrupole couplings", "method": {"name": "r²SCAN", "program": "dft", "known_error": "In our tests on 74 crystals, none a known magnet or with a U, 83 quadrupole couplings lay typically 10% from the measured ones, but small ones can be far off, and in four salts with nearly degenerate d orbitals Fe's Mössbauer splittings were mostly 1.6 to 3 times too large."}, "notes": ["The gradients are for atoms at rest. Vzz is the tensor's principal value of largest size. A coupling is the size of eQVzz/h, for the isotope's tabulated quadrupole moment Q (Stone, IAEA, INDC(NDS)-0833, 2021).", "The gradients are those of the magnetic state, whose order, uneven filling of the orbitals or slight distortion can give a site a gradient or an asymmetry that the structure's symmetry forbids. Where it makes a site's atoms differ, the largest is given. An NQR line leaves out the hyperfine field of that order, which would split it.", "The remaining notes are on the crystal's structure and ground state.", "A real form can lie above another if it is made at high pressure or temperature. DFT can also misrank two forms, as r²SCAN puts rutile above anatase, and hcp Co above bcc.", "r²SCAN puts the magnetic metals Cr, Fe and Co too low in energy beside many of their compounds, so one that has been made can seem unstable, most of all where that element is among its competing phases.", "r²SCAN can give a metal moments that are too large, or that the real one lacks, and can choose the wrong order."], "caution": "Some of these results are doubtful; see the notes after them.", "structure": {"cell": {"a": 4.91, "c": 4.058}, "sites": [["Co", "6h", 0.8311, 0.6622, 0.25], ["Si", "2c", "1/3", "2/3", 0.25]], "relaxed_in": "r²SCAN", "starting_structure": "a calculated one from the Materials Project"}, "values": {"sites": {"Co": {"Vzz_1e21_V_per_m2": 5.58, "asymmetry": 0.77, "Vzz_axis": "along c", "isotope": "59Co", "quadrupole_coupling_size_MHz": 56.7, "highest_NQR_line_MHz": 11.4}, "Si": {"Vzz_1e21_V_per_m2": -0.67, "asymmetry": 0.0}}}, "ground_state": {"method": "r²SCAN", "program": "dft", "energy_above_hull_meV_per_atom": 96, "magnetic_order": "ferromagnetic"}, "notes_on_the_results": {"notes": ["By Löwdin's projections, Co's d orbitals hold 7.86 electrons, and dxy + dx²−y² − (dxz + dyz)/2 − dz² is +0.16, with z along the axis of Vzz. These counts move charge from anions to cations, so they compare only between sites with like neighbours, and to about 0.03 electron. A positive imbalance makes Vzz more positive, but uneven p orbitals, which aren't counted, often outweigh it.", "At Si, a coarser mesh of k-points may change the gradient by up to a quarter, or by 0.04 × 10²¹ V/m² where it is small.", "The remaining notes are on the crystal's structure and ground state.", "The crystal lies 96 meV per atom above another structure of this formula, one built by analogy with a form of Fe₃Si, in space group Fm-3m."]}, "run_times": {"this_property": ["r²SCAN single point with electric field gradients, 2 runs (8 atoms, spin-polarised): 18 s (2,704 k-points) and 31 s (5,780 k-points) on 16 vCPUs (AMD EPYC).", "r²SCAN single point (8 atoms, 1,200 k-points, spin-polarised): 42 s on 4 vCPUs (AMD EPYC).", "Together these used 16 vCPU-minutes."]}}